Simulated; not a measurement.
{"formula": "GdCu4Au", "space_group": "F-43m", "property": "optical response and colour of a metal", "method": {"name": "r²SCAN", "program": "dft", "known_error": "In our tests on 21 metals, its reflectance near 633 nm missed the measured one by 4 percentage points in the median, but by 19 to 28 in copper, TiN and AuAl₂, and in an earlier test by 38 in VN."}, "notes": ["The spectrum is that of independent particles, without local fields or spin–orbit coupling. The free electrons' damping isn't calculated, but taken as 0.1 eV. The transitions between bands are smeared by 0.1 eV, and their lifetimes, which would smooth peaks and dips, are left out.", "A reflectance is a flat surface's at normal incidence, and the colour is that of its mirror reflection in daylight. They and ε are means over polarisations. The film is free-standing and has that mean ε, and the sunlight is AM1.5G. The sphere is far smaller than the wavelength, and a value for a range is a mean over photon energy. The dip is the lowest clear local minimum from 390 to 750 nm, and its place is only rough.", "r²SCAN puts the filled d bands of Cu too high, so any transitions from them begin too low, in a true metal by some tenths of an eV. These are the figures of the magnetic order that is given, and can change much with that order. The plasma energy and colour can be far off if the moments are false. r²SCAN misplaces the f levels of Gd, so the transitions from or to them are unreliable.", "The lowest plasmon is taken as the first energy at which ε₁ rises through zero with an ε₂ under 2, or under 5 if that zero is sharp. The strongest peak of energy loss can lie far higher. Over 8 eV ε₁ often grazes zero, so the plasmon can be many eV wide, and another zero could have counted. Its energy hasn't been tested against measurement.", "The remaining notes are on the crystal's structure and ground state.", "r²SCAN can choose the wrong magnetic order in a metal."], "caution": "The crystal's structure or ground state is in some doubt; see the notes after the results.", "values": {"unscreened_plasma_energy_of_free_electrons_eV": 3.83, "lowest_plasmon_eV": 10.35, "interband_onset_eV": null, "reflectance_percent": {"450 nm": 55, "550 nm": 54, "633 nm": 45, "650 nm": 43}, "permittivity_at_633_nm": {"ε1": 8.5, "ε2": 16}, "dip_in_reflectance": {"wavelength_nm": 740, "reflectance_percent": 38}, "interband_ε2": {"0.5 eV": 123, "0.75 eV": 55, "1 eV": 24, "1.25 eV": 9.9, "1.5 eV": 8.0, "2 eV": 18, "3 eV": 12, "5 eV": 7.5}, "colour_CIELAB": {"L*": 78, "a*": -4, "b*": -2, "C*": 4}, "sunlight_absorbed_by_an_opaque_piece_percent": 40, "daylight_through_a_10_nm_film_percent": 22, "absorption_of_a_small_sphere_in_water_um2_per_um3": {"400 to 700 nm": 16, "700 to 1350 nm": 9.0}, "mean_interband_ε2_from_800_to_2500_nm": 35}, "structure": {"cell": {"a": 7.096}, "sites": [["Gd", "4a", 0, 0, 0], ["Cu", "16e", 0.6239, 0.6239, 0.6239], ["Au", "4c", 0.25, 0.25, 0.25]], "relaxed_in": "r²SCAN", "starting_structure": "a calculated one from the Materials Project"}, "ground_state": {"method": "r²SCAN", "program": "dft", "energy_above_hull_meV_per_atom": 0, "magnetic_order": "ferromagnetic", "kind_of_order_is_decided_in_this_method": false}, "notes_on_the_results": {"notes": ["The mean ε₁ first rises through zero at 1.59 eV, but with an ε₂ of 8.9 that is too damped to count as a plasmon. The lowest zero that is sharp, or has little loss, is the plasmon at 10.35 eV.", "Up to 8 eV, the mean ε₂ of the transitions between bands has local peaks of 22 at 2.2 eV and 9.5 at 4.2 eV. It is already over 1 at 0.3 eV, the lowest energy that is looked at, so no onset is given. A clear window, in which it stays under 1 just above the plasmon, is looked for only where the plasmon lies under 5 eV.", "Between 0.5 and 5 eV, a small sphere of it in water absorbs with its most prominent peak at 1.51 eV, where its cross-section for each volume is 19 μm² per μm³ and ε is −3.2 + 8.4i. By 5 eV that cross-section has risen further, to 59. The sphere's plasmon needs ε₁ near −3.5 and a small ε₂.", "The remaining notes are on the crystal's structure and ground state.", "The magnetic order is undecided, since the lowest states are too close to rank with confidence.", "A further run with spin–orbit coupling ended with markedly other moments than the ground state's, which may or may not be the coupling's doing."]}, "run_times": {"this_property": ["r²SCAN single point with independent-particle optics (6 atoms, 1,024 k-points, 40 empty bands, spin-polarised): 10 min on 4 vCPUs (AMD EPYC)."]}}